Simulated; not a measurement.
{"formula": "C22H32N2O5", "space_group": "P1", "property": "effective masses", "method": {"name": "r²SCAN+rVV10 without spin–orbit coupling or phonons, as the bare bands' conductivity masses, averaged over each edge's carriers at 300 K", "program": "The DFT code and BoltzTraP2 26.3.1"}, "notes": ["A carrier's mass is the harmonic mean over directions.", "The distance to the next band is the least at one k-point, among the states within 0.1 eV of the edge.", "Values are capped at 50 mₑ. A heavier mass is only rough, and the interpolation's noise can make it far too light.", "Coordinates of k are in the reciprocal axes of the conventional cell.", "The remaining notes are on the crystal's structure and ground state.", "In a crystal of molecules, the gap in r²SCAN+rVV10 was typically 35 to 45% narrower than by G₀W₀ in our tests."], "structure": {"cell": {"a": 4.985, "b": 10.019, "c": 10.757, "alpha": 92.17, "beta": 95.56, "gamma": 102.3}, "sites": [["C", "1a", 0, 0, 0], ["C", "1a", 0.0126, 0.4412, 0.2967], ["C", "1a", 0.04, 0.5845, 0.9263], ["C", "1a", 0.0541, 0.5915, 0.7853], ["C", "1a", 0.0815, 0.7386, 0.7434], ["C", "1a", 0.0798, 0.8218, 0.3619], ["C", "1a", 0.135, 0.6915, 0.364], ["C", "1a", 0.163, 0.3661, 0.9645], ["C", "1a", 0.2146, 0.131, 0.9906], ["C", "1a", 0.3598, 0.1205, 0.8737], ["C", "1a", 0.4078, 0.1632, 0.1115], ["C", "1a", 0.6106, 0.1909, 0.4926], ["C", "1a", 0.6772, 0.0659, 0.5542], ["C", "1a", 0.6809, 0.6081, 0.6221], ["C", "1a", 0.691, 0.7381, 0.2078], ["C", "1a", 0.7452, 0.6079, 0.21], ["C", "1a", 0.7872, 0.5076, 0.7105], ["C", "1a", 0.7879, 0.7465, 0.6938], ["C", "1a", 0.8193, 0.2451, 0.4014], ["C", "1a", 0.8278, 0.3835, 0.6369], ["C", "1a", 0.8574, 0.8453, 0.2841], ["C", "1a", 0.9674, 0.5835, 0.2886], ["H", "1a", 0.1021, 0.9158, 0.0196], ["H", "1a", 0.1744, 0.8154, 0.8189], ["H", "1a", 0.2143, 0.4388, 0.3453], ["H", "1a", 0.2092, 0.9054, 0.4213], ["H", "1a", 0.2097, 0.1081, 0.7907], ["H", "1a", 0.2372, 0.6378, 0.9766], ["H", "1a", 0.213, 0.7551, 0.6671], ["H", "1a", 0.2287, 0.549, 0.7626], ["H", "1a", 0.3094, 0.6732, 0.4242], ["H", "1a", 0.2902, 0.1796, 0.1892], ["H", "1a", 0.4497, 0.0303, 0.8766], ["H", "1a", 0.4084, 0.1636, 0.437], ["H", "1a", 0.4084, 0.3214, 0.5942], ["H", "1a", 0.5028, 0.0765, 0.1308], ["H", "1a", 0.5242, 0.209, 0.8651], ["H", "1a", 0.4569, 0.5794, 0.6005], ["H", "1a", 0.5724, 0.2529, 0.1059], ["H", "1a", 0.5182, 0.0257, 0.6143], ["H", "1a", 0.5166, 0.7562, 0.1474], ["H", "1a", 0.6149, 0.5246, 0.1502], ["H", "1a", 0.6297, 0.473, 0.7734], ["H", "1a", 0.687, -0.0137, 0.4839], ["H", "1a", 0.6651, 0.7553, 0.7717], ["H", "1a", 0.7735, 0.6076, 0.5339], ["H", "1a", 0.7732, 0.4002, 0.9647], ["H", "1a", 0.7801, 0.8329, 0.6358], ["H", "1a", 0.8171, 0.9474, 0.2835], ["H", "1a", 0.8763, 0.0939, 0.6111], ["H", "1a", 0.8645, 0.9738, 0.9126], ["H", "1a", 0.8764, 0.0119, 0.0761], ["H", "1a", 0.879, 0.6337, 0.956], ["H", "1a", 0.9897, 0.3869, 0.2051], ["O", "1a", 0.0449, 0.2345, 0.9779], ["O", "1a", 0.0578, 0.3625, 0.6197], ["O", "1a", 0.4095, 0.4112, 0.9563], ["O", "1a", 0.8, 0.3701, 0.3693], ["O", "1a", 0.9741, 0.181, 0.3593], ["N", "1a", 0.5948, 0.2993, 0.5832], ["N", "1a", 0.9758, 0.4448, 0.9637]], "relaxed_in": "r²SCAN+rVV10", "starting_structure": "a measured one from the Crystallography Open Database"}, "values": {"electron_mass_mₑ": 3.4, "electron_masses_by_direction_mₑ": {"along a": 1.2, "at 3° from the normal to the ac plane": 14, "normal to the ab plane": "over 50"}, "electron_density_of_states_mass_mₑ": 4.6, "effective_density_of_conduction_states_at_300_K_per_cm3": 2.5e+20, "conduction_bottom_at": "zone-boundary point k = (0, 0, 0.5)", "distance_to_the_next_conduction_band_eV": 0.46, "hole_mass_mₑ": 6.5, "hole_masses_by_direction_mₑ": {"along a": 2.2, "at 6° from [01−1]": "over 50", "at 12° from [111]": "over 50"}, "hole_density_of_states_mass_mₑ": 10, "effective_density_of_valence_states_at_300_K_per_cm3": 8e+20, "valence_top_at": "zone-boundary point k = (0.5, 0, −0.5)", "distance_to_the_next_valence_band_eV": 0.04}, "ground_state": {"method": "r²SCAN+rVV10", "program": "dft", "energy_above_hull_meV_per_atom": 123, "magnetic_order": "none"}, "notes_on_the_results": {"notes": ["Electrons, whose edge lies at the zone-boundary point k = (0, 0, 0.5): 1.22 mₑ along a, 13.8 at 3° from the normal to the ac plane and 710 normal to the ab plane, with a harmonic mean of 3.37. Their density-of-states mass, with all bands and valleys, is 4.61 mₑ. At the edge's own wavevector, the next band lies 0.64 eV higher. Among the states within 0.1 eV of the edge, that vertical distance falls to about 0.46 eV.", "Holes, whose edge lies at the zone-boundary point k = (0.5, 0, −0.5): 2.24 mₑ along a, 150 at 6° from [01−1] and 210 at 12° from [111], with a harmonic mean of 6.55. Their density-of-states mass, with all bands and valleys, is 10.0 mₑ. At the edge's own wavevector, the next band lies 0.17 eV lower. Among the states within 0.1 eV of the edge, that vertical distance falls to about 0.04 eV."], "on_the_method": {"known_error": "We have no test on crystals of molecules or on bands as narrow as its electrons' and holes', whose masses depend strongly on the functional, and whose real carriers often hop as small polarons."}}, "run_times": {"this_property": ["r²SCAN+rVV10 single point with band energies, 5 runs (61 atoms, 20 k-points): from 18 s (bands at 55 k-points) to 2.3 min (bands at 320 k-points) on 16 vCPUs, summing to 6.2 min.", "BoltzTraP2, band interpolation and Boltzmann transport (61 atoms, 7 bands, 575 irreducible k-points): 6 s on 4 vCPUs (AMD EPYC).", "Together these used 1.7 vCPU-hours."]}}